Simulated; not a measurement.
{"material": "amorphous HfAl₂O₅", "defect": "Ti in place of Al", "method": "These results are calculated by density functional theory, in the hybrid HSE06 unless a key names another functional. The film is modelled by 6 periodic cells, with no surface, which were chosen from 8 for a low energy and a wide gap. First the learned potential PET-MAD-S 1.6 quenched them from the melt at about 70 K/ps, with springs to keep hot anions from pairing. r²SCAN then aged each by keeping whichever of over 100 local disturbances lowered it, and r²SCAN+rVV10 relaxed it to zero stress. Plain r²SCAN then relaxed its atoms once more. Each site is a random Al atom of a cell. The film only relaxes about the defect, and isn't melted or annealed with it, so an impurity that was there during growth may be bonded otherwise. Our plane-wave PAW DFT code relaxed each charge at fixed volume and spin, first in r²SCAN (500 eV) from distorted starts and from the neighbouring charges' structures, and then in HSE06 (450 eV) from the best of those, at the k-point (¼, ¼, ¼), with Γ too for the band edges. Spin–orbit coupling and zero-point motion are left out. Charged cells have Kumagai and Oba's correction, and vertical levels that of Gake et al., both in our own code, with the film's dielectric constants from perturbation theory in r²SCAN, at Γ in one to three of its cells.", "known_error": "In our tests, mostly on vacancies, H and main-group guests in oxides and nitrides, a site's thermodynamic level in HSE06 moved by 0.05 eV in VASP at the same structures (root mean square), by 0.2 in a cell four times as large, and by 0.2 with 60% more starts, which moved a mean of six sites by 0.1. Most hardly moved, and a few by 1 eV or more. Those starts moved HSE06's vertical levels by 0.4 eV, and formation energies in both HSE06 and r²SCAN by 0.2, apart from two sites in Si₃N₄. Where we compared them, HSE06's gaps of such cells lay from about 1.5 eV under measured ones (SiO₂ and AlN) to about 1 over (Nb₂O₅), so whether a level near an edge is in a real film's gap isn't settled.", "check_against_measurements": "In HSE06, eleven vertical levels in amorphous oxides were 0.9 eV from measured absorption, photoemission and detrapping energies (root mean square), which misses our bar of 0.6, though an absorption also has the attraction that these leave out. The error in a change was 1.2 eV, against 2.1 for predicting none. HSE06's thermodynamic levels in two silicate glasses failed against redox potentials in melts: under 80% of pairs were in order, and changes were worse than predicting none. A melt compensates each charge and these cells don't, and the errors follow the defect's charge, by about 1 eV for each unit.", "definitions": "A level is the Fermi level at which two relaxed charges are equal in energy, whatever barrier lies between them. A vertical level keeps the atoms of its first charge, and has no attraction between electron and hole. Each method's edges are its own highest filled and lowest empty levels of the same cell with nothing added. They can be tail states, and they and the film's own traps can lie on the miscoordinated atoms that a fast quench leaves. U is the level at which a charge gains an electron less that at which it loses one. It is given only at sites where every carrier is on or beside the defect, and the spin on the Ti changes in both steps with no bond between anions made or broken, so its mean needn't be the difference of the mean levels. A carrier counts as spread if under about half of it lies in a sphere of 15 atoms' volume. So small a cell can't hold a shallow, hydrogen-like state. A state with no unpaired electron is spin-restricted. Each method has its own state of each charge, which is the lowest that it found, except that one with a spread carrier has to be 0.7 eV lower to count, and one with a carrier trapped elsewhere 0.5 eV. Charges that weren't tried can be lower, as the film itself can trap further carriers. A bond is any contact within 0.45 Å of the covalent radii's sum that no third atom bridges at over 80°. Formation energies have the Fermi level at the method's own valence edge, and exchange atoms with ω-Ti and fcc Al. They leave out what the glass itself gained, where undoing the defect shows a gain. If the Ti held all the change, its formal valence would be the charge plus 3. An atom's spin or share is that in its Voronoi cell.", "charges_tried": ["+1", "0", "−1"], "site": "3 of 6", "place_angstrom": [7.61, 3.88, 3.61], "bonds_of_the_Al_that_was_there_in_r2scan": "O at 1.78, O at 1.79, O at 1.80, O at 1.88, O at 2.04 Å", "the_host_cells_atoms_by_number_of_bonds_in_r2scan": {"Al": {"4": 9, "5": 15, "6": 4}, "Hf": {"6": 4, "7": 8, "8": 2}, "O": {"2": 1, "3": 47, "4": 22}}, "structure_before_relaxing_made_from_the_r2scan_host": {"lattice_angstrom": [[10.481, 0.263, -0.038], [0.264, 10.59, -0.136], [-0.039, -0.135, 10.837]], "positions_angstrom": {"Al1": [2.54, 3.18, 4.39], "Al2": [4.09, 4.8, 6.17], "Al3": [2.14, 8.14, 10.09], "Al4": [4.67, 5.15, 3.28], "Al5": [9.76, 1.92, 10.57], "Al6": [1.59, 0.49, 8.94], "Al7": [3.72, 10.26, 3.5], "Al8": [9.7, 6.68, 6.04], "Al9": [6.31, 9.16, 2.06], "Al10": [3.95, 3.42, 10.56], "Al11": [9.69, 4.06, 1.84], "Al12": [10.24, 7.91, 8.89], "Al13": [7.59, 6.3, 1.47], "Al14": [4.96, 1.39, 8.42], "Al15": [0.6, 8.87, 3.81], "Al16": [2.54, 2.82, 7.79], "Al17": [7.03, 5.8, 5.54], "Al18": [2.71, 5.88, 8.88], "Al19": [3.35, 7.82, 2.44], "Al20": [9.65, 8.5, 0.91], "Al21": [8.26, 8.24, 3.76], "Al22": [1.1, 8.61, 6.72], "Al23": [0.82, 0.79, 4.53], "Al24": [1.73, 5.48, 1.15], "Al25": [1.81, 6.0, 4.28], "Al26": [3.59, 10.35, 6.35], "Al27": [10.05, 3.88, 5.13], "Hf28": [7.59, 8.49, 7.12], "Hf29": [4.67, 6.72, 10.85], "Hf30": [1.92, 1.95, 1.38], "Hf31": [9.55, 1.03, 7.12], "Hf32": [7.17, 3.52, 10.49], "Hf33": [4.58, 7.74, 7.24], "Hf34": [7.5, 0.05, 9.79], "Hf35": [8.48, 0.85, 2.29], "Hf36": [7.74, 6.49, 9.3], "Hf37": [5.11, 1.92, 2.23], "Hf38": [4.42, 10.18, 0.06], "Hf39": [10.28, 4.29, 8.42], "Hf40": [7.05, 3.12, 7.06], "Hf41": [6.4, 0.3, 5.38], "O42": [5.92, 7.19, 5.9], "O43": [7.96, 4.56, 1.71], "O44": [9.86, 8.2, 7.03], "O45": [2.31, 8.97, 3.36], "O46": [3.54, 5.99, 7.27], "O47": [9.78, 6.16, 9.02], "O48": [5.51, 3.45, 0.78], "O49": [1.46, 7.47, 8.39], "O50": [1.8, 4.37, 8.51], "O51": [10.19, 2.38, 1.48], "O52": [0.83, 7.2, 5.14], "O53": [5.82, 8.59, 0.39], "O54": [3.98, 3.45, 3.28], "O55": [5.61, 10.54, 9.31], "O56": [8.08, 6.46, 7.06], "O57": [5.83, 0.27, 1.38], "O58": [9.23, 0.88, 9.25], "O59": [10.29, 5.06, 6.48], "O60": [0.83, 10.07, 7.77], "O61": [8.57, 6.69, 4.64], "O62": [2.51, 3.87, 0.84], "O63": [0.13, 5.12, 1.5], "O64": [9.0, 2.91, 7.6], "O65": [8.76, 10.03, 0.68], "O66": [7.3, 4.57, 8.74], "O67": [1.02, 1.2, 10.51], "O68": [7.99, 1.82, 0.42], "O69": [9.35, 3.62, 10.21], "O70": [10.23, 0.31, 3.19], "O71": [5.78, 4.56, 6.37], "O72": [2.15, 6.3, 10.61], "O73": [7.14, 7.6, 2.54], "O74": [0.38, 8.28, 10.57], "O75": [5.58, 1.7, 6.75], "O76": [7.02, 2.29, 3.01], "O77": [7.91, 10.47, 7.52], "O78": [7.94, 1.5, 5.73], "O79": [4.77, 8.89, 3.0], "O80": [2.9, 8.75, 6.54], "O81": [3.98, 2.82, 8.86], "O82": [4.47, 6.33, 1.99], "O83": [0.94, 2.09, 8.15], "O84": [2.09, 6.49, 2.61], "O85": [7.81, 9.14, 5.25], "O86": [3.59, 5.64, 4.64], "O87": [0.47, 9.8, 5.34], "O88": [3.74, 1.65, 11.16], "O89": [6.23, 7.64, 8.49], "O90": [0.09, 1.95, 5.62], "O91": [8.02, 4.15, 5.43], "O92": [2.73, 9.84, 9.73], "O93": [4.16, 5.06, 9.86], "O94": [9.83, 8.37, 2.75], "O95": [8.5, 8.55, 9.11], "O96": [3.12, 0.86, 7.83], "O97": [5.28, 9.72, 6.41], "O98": [4.96, 0.77, 4.01], "O99": [6.61, 2.11, 9.07], "O100": [3.21, 0.46, 2.07], "O101": [6.57, 5.88, 0.04], "O102": [3.09, 3.32, 6.12], "O103": [1.64, 2.03, 3.42], "O104": [3.3, 8.44, 0.77], "O105": [1.22, 4.37, 4.44], "O106": [2.6, 0.41, 5.05], "O107": [7.59, 10.04, 3.11], "O108": [8.67, 7.14, 0.4], "O109": [3.78, 7.56, 9.22], "O110": [6.33, 5.11, 3.8], "O111": [9.38, 3.67, 3.52], "Ti112": [7.61, 3.88, 3.61]}}, "gap_in_hse06_ev": 5.73, "gap_in_r2scan_ev": 4.53, "levels": [{"charges": "+1/0", "above_valence_edge_in_hse06_ev": 3.6, "below_conduction_edge_in_hse06_ev": 2.13, "above_valence_edge_in_r2scan_ev": 3.03}, {"charges": "0/−1", "above_valence_edge_in_hse06_ev": 4.78, "below_conduction_edge_in_hse06_ev": 0.95, "above_valence_edge_in_r2scan_ev": 3.83}], "vertical_levels": [{"from_charge": "+1", "to_charge": "0", "above_valence_edge_in_hse06_ev": 4.9, "below_conduction_edge_in_hse06_ev": 0.83}, {"from_charge": "0", "to_charge": "+1", "above_valence_edge_in_hse06_ev": 2.25, "below_conduction_edge_in_hse06_ev": 3.48}, {"from_charge": "−1", "to_charge": "0", "above_valence_edge_in_hse06_ev": 3.26, "below_conduction_edge_in_hse06_ev": 2.47}], "u_by_charge_in_hse06_ev": {"0": 1.18}, "states_in_hse06": [{"charge": "+1", "unpaired_electrons": 0, "lowest_of_the_charges_tried_at_fermi_levels": "below 3.60 eV", "formation_energy_in_r2scan_ev": -2.03, "correction_included_in_hse06_ev": 0.22, "bonds_of_the_added_Ti": "O at 1.84, O at 1.88, O at 1.88, O at 1.89, O at 1.95 Å", "unpaired_electrons_tried_in_either_method": [0], "starts": {"HSE06": 2, "r²SCAN": 7}, "largest_force_ev_per_angstrom": 0.032, "relaxed_positions_of_atoms_that_moved_over_0.15_angstrom": {"Hf31": [9.72, 1.01, 7.17], "O43": [7.98, 4.58, 1.56], "O76": [7.03, 2.2, 2.79], "O77": [8.04, 10.65, 7.32], "O78": [7.47, 2.04, 5.29], "O85": [7.76, 9.27, 5.19], "O91": [8.11, 4.35, 5.63], "O110": [6.33, 4.98, 3.88], "Ti112": [7.52, 3.53, 4.03]}}, {"charge": "0", "unpaired_electrons": 1, "carriers": "on or beside the defect", "lowest_of_the_charges_tried_at_fermi_levels": "above 3.60 eV and below 4.78 eV", "formation_energy_in_r2scan_ev": 1.0, "bonds_of_the_added_Ti": "O at 1.88, O at 1.91, O at 1.96, O at 2.00, O at 2.17 Å", "atoms_with_most_spin": [{"atom": "Ti112", "spin": 0.88}], "unpaired_electrons_tried_in_either_method": [1], "starts": {"HSE06": 2, "r²SCAN": 9}, "largest_force_ev_per_angstrom": 0.015, "relaxed_positions_of_atoms_that_moved_over_0.15_angstrom": {"O76": [7.02, 2.1, 2.94], "O110": [6.31, 5.26, 3.87]}}, {"charge": "−1", "unpaired_electrons": 2, "carriers": "on or beside the defect", "lowest_of_the_charges_tried_at_fermi_levels": "above 4.78 eV", "formation_energy_in_r2scan_ev": 4.83, "correction_included_in_hse06_ev": 0.01, "bonds_of_the_added_Ti": "O at 1.94, O at 1.96, O at 1.99, O at 2.01, O at 2.31 Å", "atoms_with_most_spin": [{"atom": "Ti112", "spin": 1.27}, {"atom": "Hf37", "spin": 0.22, "from_the_added_atom_angstrom": 3.1, "bonds": "O at 2.03, O at 2.04, O at 2.12, O at 2.16, O at 2.22, O at 2.42, O at 2.67 Å"}], "other_minima": [{"uncorrected_energy_over_this_in_hse06_ev": 0.65, "unpaired_electrons": 0}], "unpaired_electrons_tried_in_either_method": [0, 2], "starts": {"HSE06": 3, "r²SCAN": 12}, "largest_force_ev_per_angstrom": 0.031, "relaxed_positions_of_atoms_that_moved_over_0.15_angstrom": {"Hf35": [8.59, 0.75, 2.21], "O76": [7.17, 2.01, 2.85], "O91": [8.03, 4.26, 5.55], "O110": [6.27, 5.33, 3.93], "Ti112": [7.39, 3.73, 3.72]}}]}